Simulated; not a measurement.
{"formula": "MnFeRuSi", "space_group": "F-43m", "property": "Bader charges", "method": {"name": "r²SCAN, with Bader's analysis of the density", "program": "our DFT code", "known_error": "In our tests on over 100 crystals, our DFT code's and VASP's mean charges of an element differed by 0.01 e in the median, and by about 0.3 e at most, in perchlorates, where our DFT code's match a calculation with all the electrons."}, "notes": ["A Bader charge is not an oxidation state: in a salt it's usually smaller, and in an alloy it also counts how the atoms share the space.", "Our own script averages the atoms' charges, and gives any maximum of the density on a bond between two like atoms of a non-metal or metalloid to those atoms.", "Electrons between the atoms, as in an electride, count as an atom's unless the density has a maximum there.", "The remaining notes are on the crystal's structure and ground state.", "r²SCAN puts the magnetic metals Cr, Fe and Co too low in energy beside many of their compounds, so one that has been made can seem unstable, most of all where that element is among its competing phases.", "r²SCAN can give a metal moments that are too large, or that the real one lacks, and can choose the wrong order."], "caution": "The crystal's structure or ground state is in some doubt; see the notes after the results.", "structure": {"cell": {"a": 5.764}, "sites": [["Mn", "4a", 0, 0, 0], ["Fe", "4c", 0.25, 0.25, 0.25], ["Ru", "4d", 0.75, 0.75, 0.75], ["Si", "4b", 0.5, 0.5, 0.5]], "relaxed_in": "r²SCAN", "starting_structure": "a calculated one from the Open Quantum Materials Database"}, "values": {"mean_charges_e": {"Mn": 0.68, "Fe": -0.02, "Ru": -0.9, "Si": 0.25}, "mean_basin_volumes_Å3": {"Mn": 9.5, "Fe": 11.0, "Ru": 15.9, "Si": 11.5}}, "ground_state": {"method": "r²SCAN", "program": "our DFT code", "energy_above_hull_meV_per_atom": 66, "magnetic_order": "antiferromagnetic"}, "notes_on_the_results": {"notes": ["The remaining notes are on the crystal's structure and ground state.", "In its magnetic order, a distortion strains the crystal by up to 0.9% and shifts atoms by up to 0.03 Å, which is averaged out in the structure that is given."]}, "run_times": {"this_property": ["Our DFT code, r²SCAN single point with Bader charges (8 atoms, 864 k-points, spin-polarised): 77 s on 4 vCPUs (AMD EPYC)."]}}